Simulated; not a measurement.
{"formula": "Hf6CN5", "space_group": "C2/m", "property": "electric field gradients and quadrupole couplings", "method": {"name": "r²SCAN", "program": "dft", "known_error": "In our tests on 74 crystals, 83 quadrupole couplings of various elements lay typically 10% from the measured ones, and within 25% four times in five, though small ones can be far off."}, "notes": ["The gradients are for atoms at rest. Vzz is the tensor's principal value of largest size. A coupling is the size of eQVzz/h, for the isotope's tabulated quadrupole moment Q (Stone, IAEA, INDC(NDS)-0833, 2021). A site's number counts its element's sites in the structure's order.", "Spin–orbit coupling is left out, which can move the gradients at and beside Hf. In our tests it moved some heavy elements' by next to nothing, and Bi's in Bi₂Se₃ by over half."], "caution": "Some of these results are doubtful; see the notes after them.", "structure": {"cell": {"a": 5.568, "b": 9.648, "c": 5.569, "beta": 109.5}, "sites": [["Hf", "4i", 0.2466, 0, 0.7565], ["Hf", "8j", 0.2462, 0.1638, 0.2484], ["C", "2a", 0, 0, 0], ["N", "2d", 0, 0.5, 0.5], ["N", "4g", 0, 0.3328, 0], ["N", "4h", 0, 0.1662, 0.5]], "relaxed_in": "r²SCAN", "starting_structure": "a calculated one from the Alexandria database"}, "values": {"sites": {"Hf1": {"Vzz_1e21_V_per_m2": -11.1, "asymmetry": 0.05, "isotope": "177Hf", "quadrupole_coupling_size_MHz": 904, "highest_NQR_line_MHz": 194}, "Hf2": {"Vzz_1e21_V_per_m2": -10.9, "asymmetry": 0.03, "isotope": "177Hf", "quadrupole_coupling_size_MHz": 889, "highest_NQR_line_MHz": 190}, "C": {"Vzz_1e21_V_per_m2": -0.08, "asymmetry": 0.19}, "N1": {"Vzz_1e21_V_per_m2": 0.87, "asymmetry": 0.65, "Vzz_axis": "towards a neighbouring Hf", "isotope": "14N", "quadrupole_coupling_size_MHz": 0.429, "highest_NQR_line_MHz": 0.392}, "N2": {"Vzz_1e21_V_per_m2": 0.31, "asymmetry": 0.03, "Vzz_axis": "at 57° to its shortest bond (to Hf)", "isotope": "14N", "quadrupole_coupling_size_MHz": 0.151, "highest_NQR_line_MHz": 0.114}, "N3": {"Vzz_1e21_V_per_m2": -0.56, "asymmetry": 0.04, "Vzz_axis": "at 16° to its shortest bond (to Hf)", "isotope": "14N", "quadrupole_coupling_size_MHz": 0.278, "highest_NQR_line_MHz": 0.211}}}, "ground_state": {"method": "r²SCAN", "program": "dft", "energy_above_hull_meV_per_atom": 11, "magnetic_order": "none"}, "notes_on_the_results": {"notes": ["At N2, a coarser mesh of k-points changes the gradient by 8%.", "By Löwdin's projections, N1's p orbital along the axis of Vzz holds 1.41 electrons, and the two across it 1.43 each on average; N2's p orbital along the axis of Vzz holds 1.42 electrons, and the two across it 1.42 each on average; N3's p orbital along the axis of Vzz holds 1.43 electrons, and the two across it 1.42 each on average. These counts move charge from anions to cations, so they compare only between sites with like neighbours, and to about 0.03 electron. In our tests an imbalance of under 0.2 electron followed the gradient poorly.", "At Hf1, Hf2 and C, a coarser mesh of k-points may change the gradient by up to a quarter, or by 0.04 × 10²¹ V/m² where it is small."]}, "run_times": {"this_property": ["r²SCAN single point with electric field gradients, 2 runs (12 atoms): 9 s (600 k-points) and 29 s (1,440 k-points) on 16 vCPUs (AMD EPYC).", "r²SCAN single point (12 atoms, 600 k-points): 18 s on 16 vCPUs (AMD EPYC).", "Together these used 15 vCPU-minutes."]}}